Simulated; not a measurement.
{"material": "amorphous Si₀.₆Hf₀.₄O₁.₂₂N₀.₅₂ on 4H-SiC", "family": "amorphous insulators on GaN and silicon carbide", "design": {"channel": "4H-SiC", "host": "Si", "guest": "Hf", "share": 0.4, "nitrogen": 0.3}, "what": "one periodic stack of amorphous Si₀.₆Hf₀.₄O₁.₂₂N₀.₅₂ and 4H-SiC(0001), with two interfaces", "formula": "Hf16C120H24N24O56Si144", "method": "Quenched from the melt with the learned potential PET-MAD, and partly relaxed in r²SCAN with the channel's inner planes held. The barriers use this stack's line-up, HSE06 edges for the channel, and dielectric-dependent PBE0 edges for the vibrating glass. The channel is two mirrored halves, whose backs are capped with hydrogen and face each other across a gap.", "check_against_measurements": {"summary": "Barriers for holes were compared with 18 photoemission values from three groups, mostly of simple oxides on GaN. A change of insulator within one group's values was 0.63 eV off, against 1.03 eV for predicting no change, but among the metal oxides alone it was hardly better than predicting no change. Barriers for electrons failed the same check (1.6 eV off, no better than no change), and oxynitrides, the interface's own dipole and the other properties are unchecked.", "properties": {"barrier for holes": {"bar": "missed, with an error in a change of 0.63 eV, where 0.5 was allowed and predicting no change gives 1.03", "least_change_taken_as_resolved": "0.65 eV"}}, "failed": {"barrier for electrons": "an error in a change of 1.63 eV, against a bar of 0.50 and 1.60 for predicting no change"}}, "known_limit": "Against 12 measured cases on GaN and SiC, ten of this method's conduction edges were within about 0.8 eV, as often high as low. MgO's was about 3 eV too low, and that of an oxide of Al and Ti 1.5 eV too high. So a change in the barrier for electrons between insulators was no better than predicting none.", "caveats": ["By our own rule, a cell is partly crystallised if its cations' strongest Bragg peak is over half a perfect crystal's. Glassy ones have 0.15 to 0.4 of it, and some lie between.", "The hybrid's gaps of these glasses can miss those of real films by about 2 eV either way. Silica's is 9.9 eV against a measured 8.9 (Afanas'ev and Stesmans, 2000), and MgO's barriers on GaN are 2.3 eV for holes and 0.1 for electrons, against a measured 1.2 and 2.8 (Supardan and colleagues, 2019)."], "against_photoemission": "This very pair wasn't compared. In the check's SiO₂ on 4H-SiC, the insulator's conduction edge over the channel's valence edge is 0.13 eV above one group's measured value, and the barrier for holes is 0.88 eV above one group's measured value. Nitrogen moves the valence edge, and this design may miss by another amount.", "quench_ps": 13.8, "partly_crystallised": false, "strongest_bragg_peak_of_the_cations": 0.212, "barriers_ev": {"electrons": 1.007, "holes": 1.702}, "r2scan_gap_at_one_k_point_ev": 2.838, "largest_force_left_ev_angstrom": 0.036, "structure_from_learned_potential": {"lattice_angstrom": [[9.228, 5.328, 0.0], [-9.228, 5.328, 0.0], [0.0, 0.0, 46.184]], "sites_fractional": [["Si", 0.9991, 0.4998, 0.5934], ["Si", 0.1669, 0.8347, 0.5934], ["Si", 0.0039, 0.0027, 0.5899], ["Si", 0.1661, 0.3358, 0.5936], ["Si", 0.3368, 0.6731, 0.5932], ["Si", 0.3355, 0.1681, 0.5937], ["Si", 0.5014, 0.5003, 0.5941], ["Si", 0.6703, 0.8358, 0.5934], ["Si", 0.507, 0.0047, 0.5928], ["Si", 0.6653, 0.331, 0.5962], ["Si", 0.8335, 0.6666, 0.5945], ["Si", 0.8356, 0.1713, 0.5924], ["C", 0.1677, 0.6686, 0.58], ["C", 0.3357, 0.0004, 0.5801], ["C", 0.1698, 0.1705, 0.5791], ["C", 0.3356, 0.5032, 0.5809], ["C", 0.5046, 0.8364, 0.5797], ["C", 0.5016, 0.3348, 0.5807], ["C", 0.6676, 0.6677, 0.5806], ["C", 0.8353, 0.0022, 0.5796], ["C", 0.6697, 0.171, 0.5789], ["C", 0.8311, 0.4996, 0.5808], ["C", 0.9993, 0.8326, 0.5792], ["C", 0.0014, 0.3354, 0.5791], ["Si", 0.1669, 0.6671, 0.539], ["Si", 0.3339, 0.0001, 0.5391], ["Si", 0.1676, 0.1678, 0.5385], ["Si", 0.3337, 0.5004, 0.5393], ["Si", 0.5008, 0.8339, 0.5388], ["Si", 0.5007, 0.3335, 0.5394], ["Si", 0.6667, 0.6665, 0.5392], ["Si", 0.8332, 0.0003, 0.5385], ["Si", 0.6673, 0.1682, 0.5387], ["Si", 0.8322, 0.4993, 0.5396], ["Si", 0.9996, 0.8324, 0.5385], ["Si", 1.0, 0.3337, 0.5387], ["C", 0.1667, 0.5, 0.5253], ["C", 0.3333, 0.8333, 0.5253], ["C", 0.1667, 1.0, 0.5253], ["C", 0.3333, 0.3333, 0.5253], ["C", 0.5, 0.6667, 0.5253], ["C", 0.5, 0.1667, 0.5253], ["C", 0.6667, 0.5, 0.5253], ["C", 0.8333, 0.8333, 0.5253], ["C", 0.6667, 1.0, 0.5253], ["C", 0.8333, 0.3333, 0.5253], ["C", 0.0, 0.6667, 0.5253], ["C", 0.0, 0.1667, 0.5253], ["Si", 0.1667, 0.5, 0.4843], ["Si", 0.3333, 0.8333, 0.4843], ["Si", 0.1667, 1.0, 0.4843], ["Si", 0.3333, 0.3333, 0.4843], ["Si", 0.5, 0.6667, 0.4843], ["Si", 0.5, 0.1667, 0.4843], ["Si", 0.6667, 0.5, 0.4843], ["Si", 0.8333, 0.8333, 0.4843], ["Si", 0.6667, 1.0, 0.4843], ["Si", 0.8333, 0.3333, 0.4843], ["Si", 0.0, 0.6667, 0.4843], ["Si", 0.0, 0.1667, 0.4843], ["C", 0.1667, 0.6667, 0.4707], ["C", 0.3333, 0.0, 0.4707], ["C", 0.1667, 0.1667, 0.4707], ["C", 0.3333, 0.5, 0.4707], ["C", 0.5, 0.8333, 0.4707], ["C", 0.5, 0.3333, 0.4707], ["C", 0.6667, 0.6667, 0.4707], ["C", 0.8333, 0.0, 0.4707], ["C", 0.6667, 0.1667, 0.4707], ["C", 0.8333, 0.5, 0.4707], ["C", 0.0, 0.8333, 0.4707], ["C", 0.0, 0.3333, 0.4707], ["Si", 0.1667, 0.6667, 0.4298], ["Si", 0.3333, 0.0, 0.4298], ["Si", 0.1667, 0.1667, 0.4298], ["Si", 0.3333, 0.5, 0.4298], ["Si", 0.5, 0.8333, 0.4298], ["Si", 0.5, 0.3333, 0.4298], ["Si", 0.6667, 0.6667, 0.4298], ["Si", 0.8333, 0.0, 0.4298], ["Si", 0.6667, 0.1667, 0.4298], ["Si", 0.8333, 0.5, 0.4298], ["Si", 0.0, 0.8333, 0.4298], ["Si", 0.0, 0.3333, 0.4298], ["C", 1.0, 0.5, 0.4163], ["C", 0.1667, 0.8333, 0.4163], ["C", 0.0, 0.0, 0.4163], ["C", 0.1667, 0.3333, 0.4163], ["C", 0.3333, 0.6667, 0.4163], ["C", 0.3333, 0.1667, 0.4163], ["C", 0.5, 0.5, 0.4163], ["C", 0.6667, 0.8333, 0.4163], ["C", 0.5, 1.0, 0.4163], ["C", 0.6667, 0.3333, 0.4163], ["C", 0.8333, 0.6667, 0.4163], ["C", 0.8333, 0.1667, 0.4163], ["Si", 1.0, 0.5, 0.3753], ["Si", 0.1667, 0.8333, 0.3753], ["Si", 0.0, 0.0, 0.3753], ["Si", 0.1667, 0.3333, 0.3753], ["Si", 0.3333, 0.6667, 0.3753], ["Si", 0.3333, 0.1667, 0.3753], ["Si", 0.5, 0.5, 0.3753], ["Si", 0.6667, 0.8333, 0.3753], ["Si", 0.5, 1.0, 0.3753], ["Si", 0.6667, 0.3333, 0.3753], ["Si", 0.8333, 0.6667, 0.3753], ["Si", 0.8333, 0.1667, 0.3753], ["C", 0.1667, 0.6667, 0.3616], ["C", 0.3333, 0.0, 0.3616], ["C", 0.1667, 0.1667, 0.3616], ["C", 0.3333, 0.5, 0.3616], ["C", 0.5, 0.8333, 0.3616], ["C", 0.5, 0.3333, 0.3616], ["C", 0.6667, 0.6667, 0.3616], ["C", 0.8333, 0.0, 0.3616], ["C", 0.6667, 0.1667, 0.3616], ["C", 0.8333, 0.5, 0.3616], ["C", 0.0, 0.8333, 0.3616], ["C", 0.0, 0.3333, 0.3616], ["H", 0.1667, 0.6667, 0.3385], ["H", 0.3333, 0.0, 0.3385], ["H", 0.1667, 0.1667, 0.3385], ["H", 0.3333, 0.5, 0.3385], ["H", 0.5, 0.8333, 0.3385], ["H", 0.5, 0.3333, 0.3385], ["H", 0.6667, 0.6667, 0.3385], ["H", 0.8333, 0.0, 0.3385], ["H", 0.6667, 0.1667, 0.3385], ["H", 0.8333, 0.5, 0.3385], ["H", 0.0, 0.8333, 0.3385], ["H", 0.0, 0.3333, 0.3385], ["Si", 0.0038, 0.5088, 0.9998], ["Si", 0.175, 0.8464, 0.9994], ["Si", 0.998, 0.0066, 0.9973], ["Si", 0.1637, 0.3341, 0.0002], ["Si", 0.3345, 0.6689, 0.9994], ["Si", 0.3383, 0.1732, 0.9986], ["Si", 0.497, 0.501, 0.0011], ["Si", 0.6658, 0.8335, 0.0014], ["Si", 0.5018, 0.0037, 0.9977], ["Si", 0.6695, 0.3407, 0.0002], ["Si", 0.8384, 0.6725, 0.9994], ["Si", 0.8325, 0.1699, 0.0035], ["C", 0.1706, 0.6754, 0.0129], ["C", 0.3383, 0.0069, 0.0133], ["C", 0.1669, 0.1683, 0.0123], ["C", 0.3312, 0.5014, 0.0138], ["C", 0.4999, 0.8366, 0.013], ["C", 0.5014, 0.3376, 0.014], ["C", 0.668, 0.6665, 0.0134], ["C", 0.8335, 0.0018, 0.0144], ["C", 0.6653, 0.1704, 0.0134], ["C", 0.8366, 0.506, 0.0135], ["C", 0.0038, 0.8413, 0.0119], ["C", 0.0007, 0.3393, 0.0141], ["Si", 0.1676, 0.6687, 0.0542], ["Si", 0.3342, 0.001, 0.0542], ["Si", 0.1665, 0.1663, 0.0538], ["Si", 0.3327, 0.4999, 0.0546], ["Si", 0.4995, 0.8342, 0.0542], ["Si", 0.4999, 0.3338, 0.0546], ["Si", 0.667, 0.6661, 0.0545], ["Si", 0.8339, 0.0, 0.0549], ["Si", 0.6655, 0.1668, 0.0545], ["Si", 0.8339, 0.5012, 0.0544], ["Si", 0.001, 0.8354, 0.0539], ["Si", 0.0006, 0.3349, 0.0548], ["C", 0.1667, 0.5, 0.068], ["C", 0.3333, 0.8333, 0.068], ["C", 0.1667, 1.0, 0.068], ["C", 0.3333, 0.3333, 0.068], ["C", 0.5, 0.6667, 0.068], ["C", 0.5, 0.1667, 0.068], ["C", 0.6667, 0.5, 0.068], ["C", 0.8333, 0.8333, 0.068], ["C", 0.6667, 1.0, 0.068], ["C", 0.8333, 0.3333, 0.068], ["C", 0.0, 0.6667, 0.068], ["C", 0.0, 0.1667, 0.068], ["Si", 0.1667, 0.5, 0.109], ["Si", 0.3333, 0.8333, 0.109], ["Si", 0.1667, 1.0, 0.109], ["Si", 0.3333, 0.3333, 0.109], ["Si", 0.5, 0.6667, 0.109], ["Si", 0.5, 0.1667, 0.109], ["Si", 0.6667, 0.5, 0.109], ["Si", 0.8333, 0.8333, 0.109], ["Si", 0.6667, 1.0, 0.109], ["Si", 0.8333, 0.3333, 0.109], ["Si", 0.0, 0.6667, 0.109], ["Si", 0.0, 0.1667, 0.109], ["C", 0.1667, 0.6667, 0.1227], ["C", 0.3333, 0.0, 0.1227], ["C", 0.1667, 0.1667, 0.1227], ["C", 0.3333, 0.5, 0.1227], ["C", 0.5, 0.8333, 0.1227], ["C", 0.5, 0.3333, 0.1227], ["C", 0.6667, 0.6667, 0.1227], ["C", 0.8333, 0.0, 0.1227], ["C", 0.6667, 0.1667, 0.1227], ["C", 0.8333, 0.5, 0.1227], ["C", 0.0, 0.8333, 0.1227], ["C", 0.0, 0.3333, 0.1227], ["Si", 0.1667, 0.6667, 0.1636], ["Si", 0.3333, 0.0, 0.1636], ["Si", 0.1667, 0.1667, 0.1636], ["Si", 0.3333, 0.5, 0.1636], ["Si", 0.5, 0.8333, 0.1636], ["Si", 0.5, 0.3333, 0.1636], ["Si", 0.6667, 0.6667, 0.1636], ["Si", 0.8333, 0.0, 0.1636], ["Si", 0.6667, 0.1667, 0.1636], ["Si", 0.8333, 0.5, 0.1636], ["Si", 0.0, 0.8333, 0.1636], ["Si", 0.0, 0.3333, 0.1636], ["C", 1.0, 0.5, 0.1771], ["C", 0.1667, 0.8333, 0.1771], ["C", 0.0, 0.0, 0.1771], ["C", 0.1667, 0.3333, 0.1771], ["C", 0.3333, 0.6667, 0.1771], ["C", 0.3333, 0.1667, 0.1771], ["C", 0.5, 0.5, 0.1771], ["C", 0.6667, 0.8333, 0.1771], ["C", 0.5, 1.0, 0.1771], ["C", 0.6667, 0.3333, 0.1771], ["C", 0.8333, 0.6667, 0.1771], ["C", 0.8333, 0.1667, 0.1771], ["Si", 1.0, 0.5, 0.2181], ["Si", 0.1667, 0.8333, 0.2181], ["Si", 0.0, 0.0, 0.2181], ["Si", 0.1667, 0.3333, 0.2181], ["Si", 0.3333, 0.6667, 0.2181], ["Si", 0.3333, 0.1667, 0.2181], ["Si", 0.5, 0.5, 0.2181], ["Si", 0.6667, 0.8333, 0.2181], ["Si", 0.5, 1.0, 0.2181], ["Si", 0.6667, 0.3333, 0.2181], ["Si", 0.8333, 0.6667, 0.2181], ["Si", 0.8333, 0.1667, 0.2181], ["C", 0.1667, 0.6667, 0.2317], ["C", 0.3333, 0.0, 0.2317], ["C", 0.1667, 0.1667, 0.2317], ["C", 0.3333, 0.5, 0.2317], ["C", 0.5, 0.8333, 0.2317], ["C", 0.5, 0.3333, 0.2317], ["C", 0.6667, 0.6667, 0.2317], ["C", 0.8333, 0.0, 0.2317], ["C", 0.6667, 0.1667, 0.2317], ["C", 0.8333, 0.5, 0.2317], ["C", 0.0, 0.8333, 0.2317], ["C", 0.0, 0.3333, 0.2317], ["H", 0.1667, 0.6667, 0.2549], ["H", 0.3333, 0.0, 0.2549], ["H", 0.1667, 0.1667, 0.2549], ["H", 0.3333, 0.5, 0.2549], ["H", 0.5, 0.8333, 0.2549], ["H", 0.5, 0.3333, 0.2549], ["H", 0.6667, 0.6667, 0.2549], ["H", 0.8333, 0.0, 0.2549], ["H", 0.6667, 0.1667, 0.2549], ["H", 0.8333, 0.5, 0.2549], ["H", 0.0, 0.8333, 0.2549], ["H", 0.0, 0.3333, 0.2549], ["N", 0.15, 0.8447, 0.6308], ["Si", 0.4877, 0.0284, 0.6929], ["N", 0.5418, 0.1194, 0.8276], ["O", 0.2315, 0.6541, 0.86], ["O", 0.4438, 0.2496, 0.7873], ["O", 0.6333, 0.8019, 0.8037], ["O", 0.1635, 0.4579, 0.7193], ["O", 0.3098, 0.3281, 0.6791], ["N", 0.9716, 0.1827, 0.6831], ["O", 0.7671, 0.586, 0.8603], ["O", 0.0997, 0.3968, 0.7751], ["N", 0.696, 0.9064, 0.9127], ["N", 0.7925, 0.3361, 0.8494], ["Hf", 0.2911, 0.4842, 0.9384], ["O", 0.961, 0.936, 0.832], ["Si", 0.2422, 0.6502, 0.8946], ["O", 0.344, 0.641, 0.8106], ["O", 0.6882, 0.84, 0.6296], ["Si", 0.0692, 0.3312, 0.7425], ["O", 0.8986, 0.3819, 0.6833], ["N", 0.141, 0.3222, 0.9627], ["Si", 0.9868, 0.1816, 0.9483], ["O", 0.6763, 0.4593, 0.8103], ["O", 0.5373, 0.0164, 0.6278], ["Si", 0.8787, 0.7931, 0.7072], ["Si", 0.4632, 0.9241, 0.7583], ["Hf", 0.1504, 0.1733, 0.6983], ["O", 0.5378, 0.3411, 0.8618], ["O", 0.8356, 0.6681, 0.6306], ["N", 0.9017, 0.5251, 0.9059], ["O", 0.6278, 0.0523, 0.7634], ["Hf", 0.7563, 0.8841, 0.8371], ["Hf", 0.8858, 0.3392, 0.892], ["O", 0.4537, 0.1591, 0.6891], ["Hf", 0.3688, 0.6246, 0.7213], ["O", 0.9911, 0.9416, 0.7245], ["O", 0.4608, 0.5184, 0.7302], ["Si", 0.0096, 0.0353, 0.7541], ["O", 0.6294, 0.4397, 0.7513], ["Hf", 0.0001, 0.665, 0.654], ["N", 0.3576, 0.1752, 0.9616], ["Si", 0.5564, 0.8202, 0.891], ["O", 0.8377, 0.1689, 0.9676], ["Hf", 0.6906, 0.0773, 0.9328], ["O", 0.3703, 0.383, 0.9112], ["O", 0.8022, 0.8394, 0.6806], ["Si", 0.4802, 0.6792, 0.7894], ["Si", 0.8092, 0.6074, 0.8959], ["N", 0.1223, 0.2043, 0.7413], ["Si", 0.7983, 0.1347, 0.7653], ["O", 0.0948, 0.1951, 0.8103], ["Si", 0.5591, 0.4212, 0.7838], ["O", 0.3296, 0.6484, 0.9643], ["O", 0.666, 0.8213, 0.9666], ["Si", 0.3523, 0.7376, 0.6621], ["O", 0.3835, 0.8973, 0.6712], ["O", 0.2055, 0.757, 0.9116], ["O", 0.0894, 0.4209, 0.8307], ["O", 0.4943, 0.532, 0.787], ["Hf", 0.5286, 0.3654, 0.9393], ["O", 0.1954, 0.8732, 0.9621], ["O", 0.3721, 0.9697, 0.7801], ["O", 0.1254, 0.0055, 0.6748], ["Si", 0.7256, 0.1821, 0.8281], ["Hf", 0.5005, 0.4991, 0.8787], ["N", 0.6177, 0.5041, 0.6871], ["Hf", 0.6155, 0.6594, 0.6614], ["O", 0.3527, 0.6953, 0.6283], ["O", 0.9544, 0.7115, 0.6931], ["N", 0.8264, 0.1649, 0.6301], ["O", 0.9216, 0.7751, 0.9078], ["O", 0.1487, 0.4857, 0.9075], ["Si", 0.2549, 0.5472, 0.8382], ["N", 0.9202, 0.2005, 0.9169], ["O", 0.4763, 0.4867, 0.9647], ["Si", 0.6724, 0.1611, 0.6438], ["O", 0.4935, 0.9205, 0.879], ["Hf", 0.5011, 0.111, 0.8778], ["O", 0.1841, 0.6271, 0.6729], ["N", 0.3205, 0.1578, 0.6304], ["N", 0.8796, 0.2453, 0.7355], ["O", 0.8563, 0.0175, 0.7649], ["Si", 0.1736, 0.0079, 0.6419], ["Hf", 0.027, 0.6776, 0.9365], ["Si", 0.354, 0.0257, 0.9473], ["O", 0.7573, 0.0627, 0.8452], ["N", 0.6727, 0.1074, 0.6814], ["Hf", 0.4807, 0.315, 0.6613], ["O", 0.6726, 0.3582, 0.965], ["Hf", 0.865, 0.019, 0.6527], ["O", 0.75, 0.6969, 0.7297], ["Si", 0.0309, 0.3044, 0.8048], ["O", 0.3408, 0.4775, 0.8531], ["N", 0.4631, 0.6956, 0.6811], ["Si", 0.8428, 0.2265, 0.6986], ["Si", 0.6169, 0.5302, 0.7236], ["O", 0.1559, 0.3414, 0.6285], ["O", 0.0129, 0.5332, 0.9648], ["N", 0.9744, 0.0176, 0.9591], ["Si", 0.6984, 0.4244, 0.8438], ["O", 0.6055, 0.7393, 0.8657], ["N", 0.4421, 0.7526, 0.7592], ["Si", 0.1003, 0.0437, 0.8124], ["O", 0.437, 0.9464, 0.7241], ["O", 0.3655, 0.06, 0.9121], ["Hf", 0.0694, 0.4099, 0.6588], ["O", 0.2554, 0.0586, 0.8219], ["O", 0.4077, 0.6726, 0.9035], ["Hf", 0.8105, 0.835, 0.9378], ["O", 0.5117, 0.5007, 0.6304], ["N", 0.9993, 0.5027, 0.6299], ["O", 0.0731, 0.9793, 0.7794], ["N", 0.6503, 0.5568, 0.9126], ["N", 0.647, 0.3022, 0.6337], ["O", 0.0165, 0.008, 0.6269], ["N", 0.6676, 0.2118, 0.9048], ["Si", 0.4088, 0.0991, 0.8043], ["N", 0.4981, 0.0082, 0.9598], ["O", 0.8603, 0.6931, 0.9633], ["N", 0.845, 0.2207, 0.7985]]}, "structure_after_r2scan": {"lattice_angstrom": [[9.228, 5.328, 0.0], [-9.228, 5.328, 0.0], [0.0, 0.0, 46.184]], "sites_fractional": [["Si", 0.9976, 0.4969, 0.5936], ["Si", 0.1654, 0.8311, 0.5931], ["Si", 0.0019, 0.9996, 0.59], ["Si", 0.1647, 0.3326, 0.5936], ["Si", 0.3346, 0.6688, 0.593], ["Si", 0.3325, 0.1639, 0.5938], ["Si", 0.4988, 0.4956, 0.5941], ["Si", 0.667, 0.8311, 0.5934], ["Si", 0.5049, 0.0006, 0.5927], ["Si", 0.663, 0.3266, 0.5964], ["Si", 0.8315, 0.6633, 0.5941], ["Si", 0.8342, 0.1679, 0.5928], ["C", 0.1662, 0.6653, 0.58], ["C", 0.3348, 0.9976, 0.5801], ["C", 0.1677, 0.1674, 0.5791], ["C", 0.3339, 0.4999, 0.5808], ["C", 0.5021, 0.8327, 0.5797], ["C", 0.4995, 0.3309, 0.5808], ["C", 0.6654, 0.664, 0.5806], ["C", 0.8333, 0.9988, 0.5799], ["C", 0.6683, 0.1674, 0.579], ["C", 0.8296, 0.4965, 0.5808], ["C", 0.9978, 0.8302, 0.5791], ["C", 0.9998, 0.3325, 0.5793], ["Si", 0.1665, 0.6665, 0.539], ["Si", 0.3337, 0.9995, 0.5391], ["Si", 0.1672, 0.1674, 0.5386], ["Si", 0.3334, 0.4998, 0.5393], ["Si", 0.5005, 0.8332, 0.5388], ["Si", 0.5003, 0.3327, 0.5395], ["Si", 0.6663, 0.6658, 0.5392], ["Si", 0.8329, 0.9998, 0.5386], ["Si", 0.6672, 0.1677, 0.5388], ["Si", 0.8319, 0.4987, 0.5396], ["Si", 0.9993, 0.832, 0.5385], ["Si", 0.9996, 0.3333, 0.5388], ["C", 0.1667, 0.5, 0.5253], ["C", 0.3333, 0.8333, 0.5253], ["C", 0.1667, 1.0, 0.5253], ["C", 0.3333, 0.3333, 0.5253], ["C", 0.5, 0.6667, 0.5253], ["C", 0.5, 0.1667, 0.5253], ["C", 0.6667, 0.5, 0.5253], ["C", 0.8333, 0.8333, 0.5253], ["C", 0.6667, 1.0, 0.5253], ["C", 0.8333, 0.3333, 0.5253], ["C", 0.0, 0.6667, 0.5253], ["C", 0.0, 0.1667, 0.5253], ["Si", 0.1667, 0.5, 0.4843], ["Si", 0.3333, 0.8333, 0.4843], ["Si", 0.1667, 1.0, 0.4843], ["Si", 0.3333, 0.3333, 0.4843], ["Si", 0.5, 0.6667, 0.4843], ["Si", 0.5, 0.1667, 0.4843], ["Si", 0.6667, 0.5, 0.4843], ["Si", 0.8333, 0.8333, 0.4843], ["Si", 0.6667, 1.0, 0.4843], ["Si", 0.8333, 0.3333, 0.4843], ["Si", 0.0, 0.6667, 0.4843], ["Si", 0.0, 0.1667, 0.4843], ["C", 0.1667, 0.6667, 0.4707], ["C", 0.3333, 0.0, 0.4707], ["C", 0.1667, 0.1667, 0.4707], ["C", 0.3333, 0.5, 0.4707], ["C", 0.5, 0.8333, 0.4707], ["C", 0.5, 0.3333, 0.4707], ["C", 0.6667, 0.6667, 0.4707], ["C", 0.8333, 0.0, 0.4707], ["C", 0.6667, 0.1667, 0.4707], ["C", 0.8333, 0.5, 0.4707], ["C", 0.0, 0.8333, 0.4707], ["C", 0.0, 0.3333, 0.4707], ["Si", 0.1667, 0.6667, 0.4298], ["Si", 0.3333, 0.0, 0.4298], ["Si", 0.1667, 0.1667, 0.4298], ["Si", 0.3333, 0.5, 0.4298], ["Si", 0.5, 0.8333, 0.4298], ["Si", 0.5, 0.3333, 0.4298], ["Si", 0.6667, 0.6667, 0.4298], ["Si", 0.8333, 0.0, 0.4298], ["Si", 0.6667, 0.1667, 0.4298], ["Si", 0.8333, 0.5, 0.4298], ["Si", 0.0, 0.8333, 0.4298], ["Si", 0.0, 0.3333, 0.4298], ["C", 1.0, 0.5, 0.4163], ["C", 0.1667, 0.8333, 0.4163], ["C", 0.0, 0.0, 0.4163], ["C", 0.1667, 0.3333, 0.4163], ["C", 0.3333, 0.6667, 0.4163], ["C", 0.3333, 0.1667, 0.4163], ["C", 0.5, 0.5, 0.4163], ["C", 0.6667, 0.8333, 0.4163], ["C", 0.5, 1.0, 0.4163], ["C", 0.6667, 0.3333, 0.4163], ["C", 0.8333, 0.6667, 0.4163], ["C", 0.8333, 0.1667, 0.4163], ["Si", 1.0, 0.5, 0.3753], ["Si", 0.1667, 0.8333, 0.3753], ["Si", 0.0, 0.0, 0.3753], ["Si", 0.1667, 0.3333, 0.3753], ["Si", 0.3333, 0.6667, 0.3753], ["Si", 0.3333, 0.1667, 0.3753], ["Si", 0.5, 0.5, 0.3753], ["Si", 0.6667, 0.8333, 0.3753], ["Si", 0.5, 1.0, 0.3753], ["Si", 0.6667, 0.3333, 0.3753], ["Si", 0.8333, 0.6667, 0.3753], ["Si", 0.8333, 0.1667, 0.3753], ["C", 0.1667, 0.6667, 0.3616], ["C", 0.3333, 0.0, 0.3616], ["C", 0.1667, 0.1667, 0.3616], ["C", 0.3333, 0.5, 0.3616], ["C", 0.5, 0.8333, 0.3616], ["C", 0.5, 0.3333, 0.3616], ["C", 0.6667, 0.6667, 0.3616], ["C", 0.8333, 0.0, 0.3616], ["C", 0.6667, 0.1667, 0.3616], ["C", 0.8333, 0.5, 0.3616], ["C", 0.0, 0.8333, 0.3616], ["C", 0.0, 0.3333, 0.3616], ["H", 0.1667, 0.6667, 0.3385], ["H", 0.3333, 0.0, 0.3385], ["H", 0.1667, 0.1667, 0.3385], ["H", 0.3333, 0.5, 0.3385], ["H", 0.5, 0.8333, 0.3385], ["H", 0.5, 0.3333, 0.3385], ["H", 0.6667, 0.6667, 0.3385], ["H", 0.8333, 0.0, 0.3385], ["H", 0.6667, 0.1667, 0.3385], ["H", 0.8333, 0.5, 0.3385], ["H", 0.0, 0.8333, 0.3385], ["H", 0.0, 0.3333, 0.3385], ["Si", 0.0013, 0.5046, 0.0001], ["Si", 0.1723, 0.8408, 0.9995], ["Si", 0.9967, 0.0027, 0.9977], ["Si", 0.1611, 0.3301, 0.0003], ["Si", 0.3331, 0.6648, 0.9993], ["Si", 0.3356, 0.1679, 0.9989], ["Si", 0.4951, 0.4973, 0.0011], ["Si", 0.6655, 0.8324, 0.0013], ["Si", 0.4995, 0.9994, 0.9982], ["Si", 0.6678, 0.3376, 0.0004], ["Si", 0.8363, 0.669, 0.9996], ["Si", 0.8306, 0.1669, 0.0034], ["C", 0.1692, 0.6714, 0.0129], ["C", 0.3356, 0.0021, 0.0136], ["C", 0.1658, 0.1655, 0.0126], ["C", 0.3296, 0.4979, 0.0139], ["C", 0.4987, 0.8329, 0.0131], ["C", 0.4996, 0.3342, 0.0141], ["C", 0.6662, 0.6643, 0.0131], ["C", 0.8325, 0.9998, 0.0147], ["C", 0.6639, 0.1676, 0.0134], ["C", 0.8348, 0.5031, 0.0136], ["C", 0.0021, 0.8375, 0.012], ["C", 0.9986, 0.3361, 0.0142], ["Si", 0.1675, 0.6681, 0.0541], ["Si", 0.3337, 0.0001, 0.0543], ["Si", 0.1663, 0.1658, 0.0539], ["Si", 0.3324, 0.4992, 0.0546], ["Si", 0.4993, 0.8334, 0.0541], ["Si", 0.4995, 0.3332, 0.0546], ["Si", 0.6666, 0.6656, 0.0544], ["Si", 0.8336, 0.9996, 0.0549], ["Si", 0.6653, 0.1664, 0.0545], ["Si", 0.8335, 0.5007, 0.0545], ["Si", 0.0008, 0.8347, 0.0539], ["Si", 0.0001, 0.3343, 0.0548], ["C", 0.1667, 0.5, 0.068], ["C", 0.3333, 0.8333, 0.068], ["C", 0.1667, 1.0, 0.068], ["C", 0.3333, 0.3333, 0.068], ["C", 0.5, 0.6667, 0.068], ["C", 0.5, 0.1667, 0.068], ["C", 0.6667, 0.5, 0.068], ["C", 0.8333, 0.8333, 0.068], ["C", 0.6667, 1.0, 0.068], ["C", 0.8333, 0.3333, 0.068], ["C", 0.0, 0.6667, 0.068], ["C", 0.0, 0.1667, 0.068], ["Si", 0.1667, 0.5, 0.109], ["Si", 0.3333, 0.8333, 0.109], ["Si", 0.1667, 1.0, 0.109], ["Si", 0.3333, 0.3333, 0.109], ["Si", 0.5, 0.6667, 0.109], ["Si", 0.5, 0.1667, 0.109], ["Si", 0.6667, 0.5, 0.109], ["Si", 0.8333, 0.8333, 0.109], ["Si", 0.6667, 1.0, 0.109], ["Si", 0.8333, 0.3333, 0.109], ["Si", 0.0, 0.6667, 0.109], ["Si", 0.0, 0.1667, 0.109], ["C", 0.1667, 0.6667, 0.1227], ["C", 0.3333, 0.0, 0.1227], ["C", 0.1667, 0.1667, 0.1227], ["C", 0.3333, 0.5, 0.1227], ["C", 0.5, 0.8333, 0.1227], ["C", 0.5, 0.3333, 0.1227], ["C", 0.6667, 0.6667, 0.1227], ["C", 0.8333, 0.0, 0.1227], ["C", 0.6667, 0.1667, 0.1227], ["C", 0.8333, 0.5, 0.1227], ["C", 0.0, 0.8333, 0.1227], ["C", 0.0, 0.3333, 0.1227], ["Si", 0.1667, 0.6667, 0.1636], ["Si", 0.3333, 0.0, 0.1636], ["Si", 0.1667, 0.1667, 0.1636], ["Si", 0.3333, 0.5, 0.1636], ["Si", 0.5, 0.8333, 0.1636], ["Si", 0.5, 0.3333, 0.1636], ["Si", 0.6667, 0.6667, 0.1636], ["Si", 0.8333, 0.0, 0.1636], ["Si", 0.6667, 0.1667, 0.1636], ["Si", 0.8333, 0.5, 0.1636], ["Si", 0.0, 0.8333, 0.1636], ["Si", 0.0, 0.3333, 0.1636], ["C", 1.0, 0.5, 0.1771], ["C", 0.1667, 0.8333, 0.1771], ["C", 0.0, 0.0, 0.1771], ["C", 0.1667, 0.3333, 0.1771], ["C", 0.3333, 0.6667, 0.1771], ["C", 0.3333, 0.1667, 0.1771], ["C", 0.5, 0.5, 0.1771], ["C", 0.6667, 0.8333, 0.1771], ["C", 0.5, 1.0, 0.1771], ["C", 0.6667, 0.3333, 0.1771], ["C", 0.8333, 0.6667, 0.1771], ["C", 0.8333, 0.1667, 0.1771], ["Si", 1.0, 0.5, 0.2181], ["Si", 0.1667, 0.8333, 0.2181], ["Si", 0.0, 0.0, 0.2181], ["Si", 0.1667, 0.3333, 0.2181], ["Si", 0.3333, 0.6667, 0.2181], ["Si", 0.3333, 0.1667, 0.2181], ["Si", 0.5, 0.5, 0.2181], ["Si", 0.6667, 0.8333, 0.2181], ["Si", 0.5, 1.0, 0.2181], ["Si", 0.6667, 0.3333, 0.2181], ["Si", 0.8333, 0.6667, 0.2181], ["Si", 0.8333, 0.1667, 0.2181], ["C", 0.1667, 0.6667, 0.2317], ["C", 0.3333, 0.0, 0.2317], ["C", 0.1667, 0.1667, 0.2317], ["C", 0.3333, 0.5, 0.2317], ["C", 0.5, 0.8333, 0.2317], ["C", 0.5, 0.3333, 0.2317], ["C", 0.6667, 0.6667, 0.2317], ["C", 0.8333, 0.0, 0.2317], ["C", 0.6667, 0.1667, 0.2317], ["C", 0.8333, 0.5, 0.2317], ["C", 0.0, 0.8333, 0.2317], ["C", 0.0, 0.3333, 0.2317], ["H", 0.1667, 0.6667, 0.2549], ["H", 0.3333, 0.0, 0.2549], ["H", 0.1667, 0.1667, 0.2549], ["H", 0.3333, 0.5, 0.2549], ["H", 0.5, 0.8333, 0.2549], ["H", 0.5, 0.3333, 0.2549], ["H", 0.6667, 0.6667, 0.2549], ["H", 0.8333, 0.0, 0.2549], ["H", 0.6667, 0.1667, 0.2549], ["H", 0.8333, 0.5, 0.2549], ["H", 0.0, 0.8333, 0.2549], ["H", 0.0, 0.3333, 0.2549], ["N", 0.1454, 0.8368, 0.6304], ["Si", 0.4828, 0.0123, 0.6925], ["N", 0.5255, 0.0933, 0.827], ["O", 0.2174, 0.6308, 0.8598], ["O", 0.4273, 0.222, 0.7864], ["O", 0.615, 0.769, 0.8032], ["O", 0.1519, 0.4346, 0.7202], ["O", 0.3023, 0.3093, 0.6804], ["N", 0.9641, 0.1652, 0.6836], ["O", 0.7538, 0.5598, 0.8598], ["O", 0.0871, 0.3722, 0.7761], ["N", 0.6863, 0.8847, 0.9121], ["N", 0.7716, 0.305, 0.8497], ["Hf", 0.2883, 0.4758, 0.9388], ["O", 0.9454, 0.9059, 0.8318], ["Si", 0.2304, 0.6304, 0.8944], ["O", 0.326, 0.6131, 0.8104], ["O", 0.6824, 0.8319, 0.6297], ["Si", 0.0581, 0.3089, 0.7434], ["O", 0.891, 0.3648, 0.6844], ["N", 0.1369, 0.3156, 0.9629], ["Si", 0.9833, 0.1732, 0.9486], ["O", 0.6567, 0.432, 0.81], ["O", 0.5361, 0.01, 0.6277], ["Si", 0.8708, 0.7747, 0.7071], ["Si", 0.4504, 0.9003, 0.7581], ["Hf", 0.1416, 0.1538, 0.6991], ["O", 0.5227, 0.3154, 0.8618], ["O", 0.8329, 0.6628, 0.6304], ["N", 0.8937, 0.5062, 0.9059], ["O", 0.6145, 0.0239, 0.7651], ["Hf", 0.7403, 0.8549, 0.8359], ["Hf", 0.8755, 0.3186, 0.8919], ["O", 0.4501, 0.1443, 0.6888], ["Hf", 0.3531, 0.6069, 0.7201], ["O", 0.9836, 0.9225, 0.7244], ["O", 0.4523, 0.5086, 0.7294], ["Si", 0.9977, 0.0122, 0.7543], ["O", 0.6124, 0.4184, 0.7507], ["Hf", 0.995, 0.6591, 0.6535], ["N", 0.3528, 0.1646, 0.9621], ["Si", 0.5467, 0.8007, 0.8903], ["O", 0.835, 0.1635, 0.9676], ["Hf", 0.683, 0.0557, 0.9334], ["O", 0.3618, 0.3679, 0.9118], ["O", 0.7982, 0.8255, 0.6805], ["Si", 0.4603, 0.6499, 0.7888], ["Si", 0.7986, 0.5859, 0.8953], ["N", 0.11, 0.1818, 0.7421], ["Si", 0.7855, 0.1095, 0.7656], ["O", 0.079, 0.1674, 0.8111], ["Si", 0.5404, 0.3941, 0.7831], ["O", 0.3282, 0.6414, 0.9643], ["O", 0.6711, 0.8281, 0.9664], ["Si", 0.3479, 0.7223, 0.6621], ["O", 0.377, 0.8816, 0.6709], ["O", 0.1965, 0.7392, 0.9114], ["O", 0.0733, 0.3924, 0.8319], ["O", 0.4711, 0.5008, 0.7865], ["Hf", 0.5207, 0.353, 0.9397], ["O", 0.1913, 0.8637, 0.9621], ["O", 0.3558, 0.9443, 0.7793], ["O", 0.1192, 0.9894, 0.6749], ["Si", 0.7081, 0.1534, 0.8275], ["Hf", 0.4873, 0.4755, 0.8784], ["N", 0.6116, 0.4918, 0.6868], ["Hf", 0.6113, 0.6475, 0.6609], ["O", 0.3471, 0.6864, 0.6282], ["O", 0.9487, 0.6942, 0.6934], ["N", 0.8275, 0.1623, 0.6307], ["O", 0.91, 0.7547, 0.9072], ["O", 0.1389, 0.4678, 0.9081], ["Si", 0.2391, 0.5216, 0.8383], ["N", 0.9113, 0.1798, 0.917], ["O", 0.4718, 0.4782, 0.9649], ["Si", 0.6704, 0.1541, 0.6438], ["O", 0.484, 0.9024, 0.8792], ["Hf", 0.4953, 0.0954, 0.8778], ["O", 0.1825, 0.6091, 0.6742], ["N", 0.3148, 0.1498, 0.6305], ["N", 0.8678, 0.2221, 0.7362], ["O", 0.8435, 0.9922, 0.7651], ["Si", 0.1687, 0.9992, 0.6418], ["Hf", 0.0183, 0.664, 0.936], ["Si", 0.3495, 0.0156, 0.9477], ["O", 0.7383, 0.0312, 0.8441], ["N", 0.6671, 0.0918, 0.6811], ["Hf", 0.4741, 0.3013, 0.6617], ["O", 0.669, 0.3538, 0.9652], ["Hf", 0.8572, 0.006, 0.6526], ["O", 0.7433, 0.679, 0.7299], ["Si", 0.0163, 0.2778, 0.8054], ["O", 0.3263, 0.4535, 0.8535], ["N", 0.4607, 0.6825, 0.6808], ["Si", 0.8358, 0.2085, 0.6991], ["Si", 0.6064, 0.515, 0.7233], ["O", 0.1536, 0.3346, 0.6287], ["O", 0.0086, 0.5263, 0.965], ["N", 0.9735, 0.0111, 0.9596], ["Si", 0.682, 0.3974, 0.8432], ["O", 0.5921, 0.7156, 0.8653], ["N", 0.4242, 0.7272, 0.7589], ["Si", 0.0849, 0.0158, 0.8124], ["O", 0.4339, 0.9297, 0.7237], ["O", 0.361, 0.0473, 0.9124], ["Hf", 0.0578, 0.394, 0.6585], ["O", 0.2406, 0.0324, 0.8219], ["O", 0.3967, 0.6545, 0.903], ["Hf", 0.8122, 0.83, 0.9376], ["O", 0.5068, 0.491, 0.6302], ["N", 0.9956, 0.4972, 0.6303], ["O", 0.0596, 0.9536, 0.7793], ["N", 0.6398, 0.5345, 0.9119], ["N", 0.6429, 0.2941, 0.6338], ["O", 0.0128, 0.0023, 0.6271], ["N", 0.6608, 0.1897, 0.9054], ["Si", 0.3926, 0.0722, 0.8038], ["N", 0.494, 0.9999, 0.9605], ["O", 0.8557, 0.6877, 0.9635], ["N", 0.8319, 0.1962, 0.7987]]}, "definitions": "The barrier for holes is the channel's valence edge less the insulator's, and that for electrons is the insulator's conduction edge less the channel's. By our own rule, the glass's valence edge passes over one filled level for every 20 anions, which in oxides usually puts it 0.2 to 0.7 eV under the highest, and with nitrogen can put it further. Its conduction edge passes over up to as many empty levels that are spread over fewer than ten atoms.", "run_times": ["r²SCAN and HSE06 on the channel's crystal (8 atoms): 8 s on 16 vCPUs (Intel Xeon).", "melt, quench and vibrations of the glass with PET-MAD, 6 runs (115 atoms): 2,382 to 3,202 s each on 4 vCPUs (AMD EPYC).", "r²SCAN relaxation of the glass in the DFT code, 6 runs (115 atoms): 391 to 958 s each on 16 vCPUs (Intel Xeon).", "levels of the glass in the DFT code, once with HSE06 and twice with dielectric-dependent PBE0, 6 runs (115 atoms): 568 to 1,178 s each on 16 vCPUs (Intel Xeon).", "melt and quench of the insulator on the channel with PET-MAD, 10 runs (288 atoms): 1,034 to 2,048 s each on 16 vCPUs (AMD EPYC, Intel Xeon).", "r²SCAN relaxation of the stack in the DFT code, 10 runs (384 atoms): 244 to 732 s each on 16 vCPUs (Intel Xeon)."]}